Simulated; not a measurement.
{"formula": "K2SrSnTe4", "space_group": "I-42m", "property": "band gap", "method": {"name": "HSE06, without phonons or spin–orbit coupling, but for the values that name the coupling", "program": "dft", "known_error": "In our tests on 150 semiconductors to which it gave 1 to 4 eV, HSE06 missed the measured gap by 0.3 eV on average, and was up to about 1 eV too narrow in ionic ones."}, "notes": ["The change that spin–orbit coupling makes to the gap is from HSE06 made self-consistent with it.", "In our tests on 16 gaps under 4 eV, HSE06 with the coupling was 0.2 eV narrower than measured on average, and it can be 1 eV narrower in an ionic crystal.", "Coordinates of k are in the reciprocal axes of the conventional cell."], "structure": {"cell": {"a": 8.447, "c": 8.022}, "sites": [["K", "4c", 0, 0.5, 0], ["Sr", "2a", 0, 0, 0], ["Sn", "2b", 0, 0, 0.5], ["Te", "8i", 0.1886, 0.1886, 0.2961]], "relaxed_in": "r²SCAN+rVV10", "starting_structure": "a calculated one, made by putting other elements into a structure from the Materials Project or the Crystallography Open Database and relaxing it with the learned potential PET-OMat"}, "values": {"band_gap_eV": 1.64, "gap_type": "direct", "valence_top_at": "zone-boundary point k = (1, 0, 0)", "conduction_bottom_at": "zone-boundary point k = (1, 0, 0)", "least_direct_gap_eV": 1.64, "band_gap_with_spin_orbit_eV": 1.58, "least_direct_gap_with_spin_orbit_eV": 1.58}, "ground_state": {"method": "r²SCAN+rVV10", "program": "dft", "energy_above_hull_meV_per_atom": 25, "band_gap_eV": 1.2, "band_gap_with_spin_orbit_eV": 1.15, "magnetic_order": "none"}, "run_times": {"this_property": ["HSE06 single point with band energies (8 atoms, 4×4×4 k-mesh, bands at 1 k-point): 40 s on 16 vCPUs (AMD EPYC).", "HSE06 single point (8 atoms, 16 k-points): 12 s on 16 vCPUs (Intel Xeon).", "HSE06+SOC single point (8 atoms, 16 k-points): 64 s on 16 vCPUs (Intel Xeon).", "Together these used 31 vCPU-minutes."]}}